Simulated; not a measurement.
{"formula": "SrBiMnFeO6", "space_group": "R3", "property": "surface energy and band edges", "of": {"face": "(0 1 -1 2)", "terminations": ["O, with MnFeO at 0.19 Å beneath it as cut", "O, with SrO at 0.09 Å beneath it as cut"]}, "method": {"name": "r²SCAN+U (U = 1.7 eV on Mn and 2.5 eV on Fe) on a slab", "program": "dft"}, "notes": ["The cut breaks 13.3 Sr–O (2.52 to 3.00 Å), 3.3 Bi–O (2.47 Å), 3.3 Fe–O (1.99 Å) and 3.3 Mn–O (1.89 Å) bonds per nm², for the two new faces together.", "The slab's two sides differ, so its energy and stress are their means, and any pair of numbers is in the order of the terminations.", "With a U, the d or f electrons at a face may have several states, and no other was sought.", "The slab is bare and stoichiometric. A learned potential (PET-OMat) chose its cut.", "The values leave out spin–orbit coupling.", "The remaining notes are on the crystal's structure and ground state.", "In our tests on oxides, the gap in r²SCAN with a U missed measured ones by 0.5 eV on average, and was about as often too wide as too narrow.", "r²SCAN+U can choose the wrong magnetic order, or give one to a crystal that really has none."], "caution": "Some of these results are doubtful; see the notes after them.", "structure": {"cell": {"a": 5.507, "c": 13.349}, "sites": [["Sr", "3a", 0, 0, 0], ["Bi", "3a", 0, 0, 0.4788], ["Mn", "3a", 0, 0, 0.2518], ["Fe", "3a", 0, 0, 0.7533], ["O", "9b", 0.0214, 0.554, 1.0109], ["O", "9b", 0.1139, 0.3425, 0.8399]], "relaxed_in": "r²SCAN+U (U = 1.7 eV on Mn and 2.5 eV on Fe)", "starting_structure": "a calculated one from the Materials Project", "slab": {"atoms": 50, "thickness_A": 19.4, "surface_cell": {"a": 5.47, "b": 5.51, "gamma": 90.0}}}, "values": {"mean_surface_energy_J_per_m2": null, "ionisation_energy_eV": null, "electron_affinity_eV": null}, "ground_state": {"method": "r²SCAN+U", "program": "dft", "energy_above_hull_meV_per_atom": 8, "magnetic_order": "ferromagnetic"}, "notes_on_the_results": {"notes": ["As cut, the slab has an electric field inside, from a polar cut or from charge that passes between its sides, and it wasn't relaxed. Another termination of this face needn't have one. Such a field tilts a slab's levels, and makes its energy depend on its thickness. So its figures are unreliable, and none is given as a value."], "on_the_method": {"known_error": "None applies, since it gives no value."}}, "run_times": {"this_property": ["The learned potential PET-OMat, first guess at the structure, which DFT may not use (10 atoms): 11 s on 4 vCPUs (AMD EPYC).", "The learned potential PET-OMat, screening and relaxations of candidate slabs, 5 runs (at most 96 atoms): from 54 s (1 face) to 5.5 min (13 faces) on 16 vCPUs (AMD EPYC), summing to 12 min.", "r²SCAN+U single point, 33 runs (spin-polarised): from 16 s (20 atoms, 54 k-points) to 25 min (120 atoms, 35 k-points, cell with vacuum) on 16 vCPUs (AMD EPYC), summing to 2.5 h.", "r²SCAN+U single point, 7 runs (10 atoms, spin-polarised): from 24 s (96 k-points) to 85 s (312 k-points) on 4 vCPUs, summing to 5.0 min.", "r²SCAN+U relaxation in a fixed cell, 10 runs (spin-polarised, cell with vacuum): from 65 s (40 atoms, 9 k-points, 6 steps) to 13 min (80 atoms, 28 k-points, 7 steps) on 16 vCPUs (AMD EPYC), summing to 52 min.", "r²SCAN+U relaxation in a fixed cell (120 atoms, 20 k-points, spin-polarised, cell with vacuum, 10 steps): 12 min on 32 vCPUs (AMD EPYC).", "r²SCAN+U single point with band energies, 3 runs (spin-polarised, cell with vacuum): from 4.2 min (60 atoms, 24 k-points, bands at 29 k-points) to 24 min (120 atoms, 35 k-points, bands at 17 k-points) on 16 vCPUs (AMD EPYC), summing to 37 min.", "r²SCAN+U single point with band energies (10 atoms, 4×4×4 k-mesh, bands at 1 k-point, spin-polarised): 10 s on 4 vCPUs (AMD EPYC).", "HSE06 single point (10 atoms, 4×4×4 k-mesh, spin-polarised): 26 s on 16 vCPUs (Intel Xeon).", "HSE06 single point, 4 runs (spin-polarised, cell with vacuum): from 3.6 min (40 atoms, 9 k-points) to 16 min (80 atoms, 6 k-points) on 16 vCPUs (AMD EPYC), summing to 33 min.", "Together these used 83 vCPU-hours.", "These runs were for 9 cuts of its faces together."]}}